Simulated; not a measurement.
{"formula": "Y3Pd12Sb", "space_group": "P4/mmm", "property": "orbital make-up of the electronic states", "method": {"name": "r²SCAN, with Löwdin's projections of the states", "program": "our DFT code", "known_error": "In our tests on 61 crystals, our DFT code and VASP agreed within 0.05 eV on a centre and 1 point on a share nine times in ten, but another choice of orbitals often changes a share by 10 to 60% of itself, and typically moves a centre by 0.1 eV, or by 0.3 for an early metal's d and 0.7 for a metal's p."}, "notes": ["Our DFT code projects the states on free atoms' orbitals, made orthogonal by Löwdin's method, and our own script averages over energy, so counts and shares are approximate.", "A shell's centre is the mean energy of the middle 80% of its filled states, over all its element's atoms, and its marks are the means around their 10% and 90% points. Its count includes its share of the bonds, so a formally empty shell has one too.", "Energies are from the Fermi level, and states are counted down to −12 eV, or −17 for Y 4d, Sb 5s and Sb 5p. A shell may have gaps between its marks, so its centre is a mean and needn't be a level. Weight in a distant band can pull a mark far out, and the centre too.", "Densities of states are of both spins, and are converged to about 5%, except beside narrow peaks and in dips. Those at the Fermi level are averaged over about 0.1 eV, so beside a steep edge they take in its tail.", "The rest of the states lies in shells that aren't named, such as most elements' outer s, or in no orbital, as between the atoms. Most metals' empty p shells aren't projected on, so their neighbours' counts and shares take in part of that weight.", "The d shell of Y is wide enough to take in part of the neighbours' states, so its weight in the filled states and at the Fermi level can be too high.", "These states are calculated without spin–orbit coupling, which would split Sb 5p."], "values": {"filled_shells": {"Y 4d": {"electrons_per_atom": 2.0, "centre_eV": -2.81, "lower_mark_eV": -4.4, "upper_mark_eV": -0.6}, "Pd 4d": {"electrons_per_atom": 9.3, "centre_eV": -2.71, "lower_mark_eV": -4.3, "upper_mark_eV": -1.1}, "Sb 5s": {"electrons_per_atom": 1.6, "centre_eV": -9.94, "lower_mark_eV": -11.5, "upper_mark_eV": -1.6}, "Sb 5p": {"electrons_per_atom": 3.0, "centre_eV": -4.97, "lower_mark_eV": -6.3, "upper_mark_eV": -1.3}}, "states_at_the_fermi_level_per_eV_per_atom": 0.27, "mean_states_per_eV_per_atom_in_ranges_from_the_fermi_level": {"−1.5 to 0 eV": 0.91, "−0.3 to 0 eV": 0.37, "0 to 0.3 eV": 0.27, "0 to 1.5 eV": 0.25}, "shares_at_the_fermi_level_percent": {"Pd 4d": 33, "Y 4d": 20, "Sb 5p": 11, "Sb 5s": 1, "the rest": 35}, "states_at_the_fermi_level_per_eV_per_atom_of_its_element": {"Y 4d": 0.29, "Pd 4d": 0.12, "Sb 5s": 0.027, "Sb 5p": 0.49}}, "structure": {"cell": {"a": 4.087, "c": 16.209}, "sites": [["Y", "1a", 0, 0, 0], ["Y", "2g", 0, 0, 0.2505], ["Pd", "1c", 0.5, 0.5, 0], ["Pd", "1d", 0.5, 0.5, 0.5], ["Pd", "2h", 0.5, 0.5, 0.256], ["Pd", "4i", 0, 0.5, 0.1267], ["Pd", "4i", 0, 0.5, 0.3816], ["Sb", "1b", 0, 0, 0.5]], "relaxed_in": "r²SCAN", "starting_structure": "a calculated one from the Alexandria database"}, "ground_state": {"method": "r²SCAN", "program": "our DFT code", "energy_above_hull_meV_per_atom": 10, "magnetic_order": "none"}, "notes_on_the_results": {"notes": ["Within 1.5 eV of the Fermi level the density of states, per eV and atom and averaged over about 0.1 eV, is highest (1.66) at the lower end of that range. Within 1.5 eV of the Fermi level it is lowest (0.14) at the upper end of that range."]}, "run_times": {"this_property": ["Our DFT code, r²SCAN single point with density of states (16 atoms, 243 k-points, 1,024-point k-mesh for the density of states): 38 s on 16 vCPUs (AMD EPYC)."]}}